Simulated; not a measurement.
{"formula": "Mg2AsPO7", "space_group": "Cm", "property": "Seebeck coefficient against doping and temperature", "of": {"carriers": "electrons"}, "method": {"name": "Boltzmann equation at a constant relaxation time, on r²SCAN's bands with spin–orbit coupling", "program": "The DFT code and BoltzTraP2 26.3.1", "known_error": "In our only tests with gaps over 1 eV in r²SCAN, on three oxides and TiCoSb, whose gaps reach 2.2 eV, it fell short of all 14 measured coefficients, typically by a third."}, "notes": ["BoltzTraP2 interpolated the bands from 202 k-points that symmetry leaves distinct, and misses further points near the edges by about 1 meV.", "Each mass is that of one parabolic band with as many electrons and the same conductivity or Seebeck coefficient.", "The values without an axis are for grains of all orientations side by side. In so low a symmetry the axes are the conductivity's principal ones, which are found anew at each doping and temperature.", "While one sign of carrier conducts, the coefficient depends on how the relaxation time changes with energy, and not on its length. The second set of values has scattering in proportion to the density of states, which in doped crystals missed measurements by more, nearly always falling short, and sometimes had the wrong sign.", "The highest power factor is sought among the dopings of 10¹⁷ to 10²¹ per cm³ that give the coefficient the carriers' own sign, and leave the Fermi level within 0.5 eV of the gap.", "Doping only moves the Fermi level in the static crystal's bands, which is crude at 10²¹ per cm³. Phonon drag and polarons are left out, and whether the crystal can be so doped or so heated isn't calculated.", "The remaining notes are on the crystal's structure and ground state.", "The gap in r²SCAN is typically 20 to 30% too narrow, by our tests."], "caution": "Some of these results are doubtful; see the notes after them.", "structure": {"cell": {"a": 6.47, "b": 8.403, "c": 4.658, "beta": 103.44}, "sites": [["Mg", "4b", 0, 0.1895, 0], ["As", "2a", 0.2641, 0, 0.6014], ["P", "2a", 0.7204, 0, 0.4131], ["O", "2a", 0.1172, 0, 0.2572], ["O", "2a", 0.5204, 0, 0.5487], ["O", "2a", 0.8999, 0, 0.6963], ["O", "4b", 0.2201, 0.35, 0.2286], ["O", "4b", 0.2612, 0.1672, 0.7937]], "relaxed_in": "r²SCAN", "starting_structure": "a calculated one from the Open Quantum Materials Database"}, "values": {"net_doping_per_cm3": [1e+18, 1e+19, 1e+20, 1e+21], "seebeck_coefficient_microvolt_per_K": {"300 K": [-407, -216, -70, null], "600 K": [-498, -302, -128, null], "900 K": [-552, -355, -170, null]}, "seebeck_coefficient_with_scattering_by_density_of_states_microvolt_per_K": {"300 K": [-356, -171, -44, null], "600 K": [-446, -252, -87, null], "900 K": [-498, -302, -122, null]}, "seebeck_coefficient_by_axis_microvolt_per_K": {"best conducting": {"300 K": [-407, -216, -71, null], "600 K": [-498, -303, -129, null], "900 K": [-553, -356, -172, null]}, "second": {"300 K": [-406, -216, -70, null], "600 K": [-497, -301, -127, null], "900 K": [-551, -354, -169, null]}, "third": {"300 K": [-407, -216, -70, null], "600 K": [-497, -301, -127, null], "900 K": [-550, -354, -169, null]}}, "conductivity_over_relaxation_time_1e18_per_ohm_m_s": {"300 K": [0.054, 0.54, 5.0, null], "600 K": [0.052, 0.51, 4.9, null], "900 K": [0.049, 0.49, 4.7, null]}, "conductivity_over_relaxation_time_by_axis_1e18_per_ohm_m_s": {"best conducting": {"300 K": [0.06, 0.59, 5.6, null], "600 K": [0.058, 0.57, 5.5, null], "900 K": [0.055, 0.55, 5.3, null]}, "second": {"300 K": [0.052, 0.52, 4.8, null], "600 K": [0.05, 0.49, 4.7, null], "900 K": [0.047, 0.47, 4.5, null]}, "third": {"300 K": [0.05, 0.5, 4.7, null], "600 K": [0.048, 0.48, 4.5, null], "900 K": [0.045, 0.45, 4.3, null]}}, "fermi_level_above_the_conduction_band_bottom_eV": {"300 K": [-0.06, 0.01, 0.14, null], "600 K": [-0.17, -0.04, 0.13, null], "900 K": [-0.31, -0.12, 0.1, null]}, "conductivity_mass_in_electron_masses": {"300 K": [0.52, 0.53, 0.56, null], "600 K": [0.55, 0.55, 0.57, null], "900 K": [0.57, 0.57, 0.6, null]}, "seebeck_mass_in_electron_masses": {"300 K": [0.51, 0.51, 0.52, null], "600 K": [0.52, 0.52, 0.53, null], "900 K": [0.52, 0.52, 0.53, null]}, "highest_power_factor_over_relaxation_time_1e10_W_per_m_K2_s": {"300 K": 2.9, "600 K": 8.0, "900 K": 14}, "doping_at_that_power_factor_per_cm3": {"300 K": 3e+19, "600 K": 9e+19, "900 K": 2e+20}, "seebeck_coefficient_at_that_power_factor_microvolt_per_K": {"300 K": -130, "600 K": -135, "900 K": -141}, "gap_of_these_bands_eV": 4.99}, "ground_state": {"method": "r²SCAN", "program": "dft", "energy_above_hull_meV_per_atom": 7, "magnetic_order": "none"}, "notes_on_the_results": {"notes": ["The bands have a gap of 4.99 eV, against a gap of 4.99 eV without spin–orbit coupling.", "Within 0.3 eV of their bottom, the conduction bands have minima at Γ (one valley).", "A null Seebeck coefficient at one doping is where the Fermi level would lie over 0.5 eV beyond the gap, which wasn't calculated."]}, "run_times": {"this_property": ["r²SCAN+SOC single point with band energies, 3 runs (11 atoms, 80 k-points): from 8 s (bands at 40 k-points) to 19 s (bands at 105 k-points) on 16 vCPUs (AMD EPYC), summing to 38 s.", "BoltzTraP2, band interpolation and Boltzmann transport (11 atoms, 12 bands, 202 irreducible k-points): 8 s on 4 vCPUs (AMD EPYC).", "BoltzTraP2, band interpolation and search for valleys (11 atoms, 12 bands, 202 irreducible k-points): 4 s on 4 vCPUs (AMD EPYC).", "Together these used 11 vCPU-minutes."]}}